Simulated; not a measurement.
{"formula": "Al4Sb3As", "space_group": "P-43m", "property": "Seebeck coefficient against doping and temperature", "of": {"carriers": "electrons"}, "method": {"name": "Boltzmann equation at a constant relaxation time, on HSE06's bands with spin–orbit coupling, as our own script fitted them to its levels and r²SCAN's", "program": "The DFT code and BoltzTraP2 26.3.1", "known_error": "In our tests on 16 doped crystals with gaps under 1 eV in r²SCAN, it missed 66 measured coefficients by 20 μV/K in the median, and nine in ten by under 70."}, "notes": ["BoltzTraP2 interpolated the bands from 91 k-points that symmetry leaves distinct, and misses further points near the edges by about 1 meV.", "Each mass is that of one parabolic band with as many electrons and the same conductivity or Seebeck coefficient.", "While one sign of carrier conducts, the coefficient depends on how the relaxation time changes with energy, and not on its length. The second set of values has scattering in proportion to the density of states, which in doped crystals missed measurements by more, nearly always falling short, and sometimes had the wrong sign.", "Doping only moves the Fermi level in the static crystal's bands, which is crude at 10²¹ per cm³. Phonon drag and polarons are left out, and whether the crystal can be so doped or so heated isn't calculated.", "The remaining notes are on the crystal's structure and ground state.", "Without spin–orbit coupling, a narrow gap in r²SCAN+rVV10 of a compound of Sb, Te, Hg or Tl can be too wide as well as too narrow.", "With spin–orbit coupling a gap in r²SCAN+rVV10 is usually too narrow, so it needn't be nearer the real one than the gap without."], "caution": "Some of these results are doubtful; see the notes after them.", "structure": {"cell": {"a": 6.035}, "sites": [["Al", "4e", 0.2402, 0.2402, 0.2402], ["Sb", "3c", 0, 0.5, 0.5], ["As", "1a", 0, 0, 0]], "relaxed_in": "r²SCAN+rVV10", "starting_structure": "an ordered model of a disordered alloy, made by putting other elements into a structure from the Materials Project or the Crystallography Open Database and relaxing it with the learned potential PET-OMat"}, "values": {"net_doping_per_cm3": [1e+18, 1e+19, 1e+20, 1e+21], "seebeck_coefficient_microvolt_per_K": {"300 K": [-282, -118, -67, null], "600 K": [-405, -227, -132, null], "900 K": [-515, -329, -193, null]}, "seebeck_coefficient_with_scattering_by_density_of_states_microvolt_per_K": {"300 K": [-228, -67, 18, null], "600 K": [-314, -128, -4, null], "900 K": [-381, -190, -41, null]}, "conductivity_over_relaxation_time_1e18_per_ohm_m_s": {"300 K": [0.14, 1.4, 9.9, null], "600 K": [0.13, 1.2, 9.3, null], "900 K": [0.1, 1.0, 8.6, null]}, "undoped_seebeck_coefficient_microvolt_per_K": {"600 K": -367, "900 K": -224}, "undoped_seebeck_coefficient_with_scattering_by_density_of_states_microvolt_per_K": {"600 K": -916, "900 K": -584}, "undoped_conductivity_over_relaxation_time_1e18_per_ohm_m_s": {"600 K": 2.2e-05, "900 K": 0.0024}, "undoped_carriers_of_each_sign_per_cm3": {"600 K": 120000000000000.0, "900 K": 1.4e+16}, "fermi_level_above_the_conduction_band_bottom_eV": {"300 K": [-0.02, 0.08, 0.26, null], "600 K": [-0.1, 0.04, 0.23, null], "900 K": [-0.23, -0.04, 0.18, null]}, "conductivity_mass_in_electron_masses": {"300 K": [0.2, 0.21, 0.29, null], "600 K": [0.22, 0.23, 0.3, null], "900 K": [0.27, 0.28, 0.33, null]}, "seebeck_mass_in_electron_masses": {"300 K": [0.19, 0.2, 0.5, null], "600 K": [0.25, 0.28, 0.55, null], "900 K": [0.4, 0.43, 0.65, null]}, "highest_power_factor_over_relaxation_time_1e10_W_per_m_K2_s": {"300 K": 7.4, "600 K": 30, "900 K": 67}, "doping_at_that_power_factor_per_cm3": {"300 K": 6e+20, "600 K": 9e+20, "900 K": 1e+21}, "seebeck_coefficient_at_that_power_factor_microvolt_per_K": {"300 K": -43, "600 K": -73, "900 K": -104}, "with_a_coefficient_of_at_least_100_microvolt_per_K": {"highest_power_factor_over_relaxation_time_1e10_W_per_m_K2_s": {"300 K": 1.9, "600 K": 25}, "doping_at_that_power_factor_per_cm3": {"300 K": 1e+19, "600 K": 3e+20}, "seebeck_coefficient_at_that_power_factor_microvolt_per_K": {"300 K": -101, "600 K": -100}}, "gap_of_these_bands_eV": 1.23}, "ground_state": {"method": "r²SCAN+rVV10", "program": "dft", "energy_above_hull_meV_per_atom": 25, "magnetic_order": "none"}, "notes_on_the_results": {"notes": ["The bands are r²SCAN's, corrected by a fit to HSE06's own levels at 44 k-points. Near the edges the fit misses a point that is left out of it by about 1 meV, on average.", "The bands have a gap of 1.23 eV, against a gap of 0.99 eV in r²SCAN with spin–orbit coupling.", "Within 0.3 eV of their bottom, the conduction bands have minima at R (one valley), at Γ (one valley, 0.15 eV higher) and at Γ (one valley, shared by 2 bands, 0.25 eV higher). Valleys with a barrier of under 15 meV between them count as one.", "The undoped values hang on the gap, and the coefficient above all on the assumption that electrons and holes have the same relaxation time. At 600 and 900 K they hold only for a perfect crystal, since a real one's defects can outnumber so few carriers. At 600 K the coefficient can be tens of μV/K off, since the sums count no state over 18 kT from the Fermi level. At 300 K the gap is too wide for the sums to give them.", "A null Seebeck coefficient at one doping is where the Fermi level would lie over 0.5 eV beyond the gap, which wasn't calculated.", "The highest power factor is sought among the dopings of 10¹⁷ to 10²¹ per cm³ that give the coefficient the carriers' own sign, and leave the Fermi level within 0.5 eV of the gap. At 600 and 900 K it is still rising at one of those limits. At 300 and 600 K its coefficient is under 100 μV/K in size, so the carriers' own conduction of heat would leave a poor thermoelectric."]}, "run_times": {"this_property": ["r²SCAN single point, 2 runs (8 atoms): 6 s (54 k-points) and 7 s (256 k-points) on 4 vCPUs (AMD EPYC).", "r²SCAN single point with band energies, 2 runs (8 atoms, 54 k-points): 5 s (bands at 4 k-points) and 6 s (bands at 19 k-points) on 4 vCPUs (AMD EPYC).", "r²SCAN+SOC single point with band energies, 3 runs (8 atoms, 54 k-points): from 7 s (bands at 19 k-points) to 11 s (bands at 51 k-points) on 16 vCPUs (AMD EPYC), summing to 29 s.", "r²SCAN+SOC single point with band energies, 2 runs (8 atoms, 54 k-points): 9 s (bands at 2 k-points) and 12 s (bands at 4 k-points) on 4 vCPUs (AMD EPYC).", "Gaussian-process model of a hybrid's correction to the bands, 3 runs: 1 to 2 s each on 4 vCPUs, summing to 5 s.", "HSE06+SOC single point with band energies, 2 runs (8 atoms, 3×3×3 k-mesh, light settings): 2.2 min (bands at 22 k-points) and 3.7 min (bands at 18 k-points) on 16 vCPUs (AMD EPYC).", "BoltzTraP2, band interpolation and Boltzmann transport (8 atoms, 20 bands, 91 irreducible k-points): 12 s on 4 vCPUs (AMD EPYC).", "BoltzTraP2, band interpolation and search for valleys (8 atoms, 20 bands, 91 irreducible k-points): 7 s on 4 vCPUs (AMD EPYC).", "Together these used 1.8 vCPU-hours."]}}